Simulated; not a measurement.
{"formula": "ZrTiPd2", "space_group": "P2_1/m", "property": "orbital make-up of the electronic states", "method": {"name": "r²SCAN, with Löwdin's projections of the states", "program": "our DFT code", "known_error": "In our tests on 61 crystals, our DFT code and VASP agreed within 0.05 eV on a centre and 1 point on a share nine times in ten, but another choice of orbitals often changes a share by 10 to 60% of itself, and typically moves a centre by 0.1 eV, or by 0.3 for an early metal's d and 0.7 for a metal's p."}, "notes": ["Our DFT code projects the states on free atoms' orbitals, made orthogonal by Löwdin's method, and our own script averages over energy, so counts and shares are approximate.", "A shell's centre is the mean energy of the middle 80% of its filled states, over all its element's atoms, and its marks are the means around their 10% and 90% points. Its count includes its share of the bonds, so a formally empty shell has one too.", "Energies are from the Fermi level, and states are counted down to −12 eV, or −17 for Zr 4d and Ti 3d. A shell may have gaps between its marks, so its centre is a mean and needn't be a level. Weight in a distant band can pull a mark far out, and the centre too.", "Densities of states are of both spins, and are converged to about 5%, except beside narrow peaks and in dips. Those at the Fermi level are averaged over about 0.1 eV, so beside a steep edge they take in its tail.", "The rest of the states lies in shells that aren't named, such as most elements' outer s, or in no orbital, as between the atoms. Most metals' empty p shells aren't projected on, so their neighbours' counts and shares take in part of that weight.", "The remaining notes are on the crystal's structure and ground state.", "r²SCAN can give a metal moments that are too large, or that the real one lacks, and can choose the wrong order."], "structure": {"cell": {"a": 5.613, "b": 4.65, "c": 5.813, "beta": 116.18}, "sites": [["Zr", "2e", 0.2012, 0.25, 0.3819], ["Ti", "2e", 0.2097, 0.25, 0.8876], ["Pd", "2e", 0.6758, 0.25, 0.3207], ["Pd", "2e", 0.6874, 0.25, 0.8415]], "relaxed_in": "r²SCAN", "starting_structure": "a calculated one from the Alexandria database"}, "values": {"filled_shells": {"Zr 4d": {"electrons_per_atom": 3.0, "centre_eV": -2.32, "lower_mark_eV": -4.9, "upper_mark_eV": -0.3}, "Ti 3d": {"electrons_per_atom": 2.8, "centre_eV": -1.65, "lower_mark_eV": -4.6, "upper_mark_eV": -0.2}, "Pd 4d": {"electrons_per_atom": 9.2, "centre_eV": -3.82, "lower_mark_eV": -5.0, "upper_mark_eV": -2.4}}, "states_at_the_fermi_level_per_eV_per_atom": 0.76, "mean_states_per_eV_per_atom_in_ranges_from_the_fermi_level": {"−1.5 to 0 eV": 0.75, "−0.3 to 0 eV": 0.78, "0 to 0.3 eV": 0.71, "0 to 1.5 eV": 1.0}, "shares_at_the_fermi_level_percent": {"Ti 3d": 39, "Zr 4d": 32, "Pd 4d": 13, "the rest": 17}, "states_at_the_fermi_level_per_eV_per_atom_of_its_element": {"Zr 4d": 0.97, "Ti 3d": 1.18, "Pd 4d": 0.19}}, "ground_state": {"method": "r²SCAN", "program": "our DFT code", "energy_above_hull_meV_per_atom": 53, "magnetic_order": "antiferromagnetic"}, "notes_on_the_results": {"notes": ["Within 1.5 eV of the Fermi level the density of states, per eV and atom and averaged over about 0.1 eV, is highest (1.17) at +1.35 eV. Within 1.5 eV of the Fermi level it is lowest (0.39) at the lower end of that range.", "The remaining notes are on the crystal's structure and ground state.", "The crystal's relaxation began in space group Cmcm with 8 atoms in the primitive cell, and didn't keep that symmetry."]}, "run_times": {"this_property": ["Our DFT code, r²SCAN single point with density of states (16 atoms, 224 k-points, 1,176-point k-mesh for the density of states, spin-polarised): 3.6 min on 16 vCPUs (AMD EPYC)."]}}